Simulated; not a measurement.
{"series": "Crystals of M2(OSiMe3)2H4 (OSiMe3 is C[Si](C)(C)[O-])", "what_changes": "the metal M, or the crystal's form", "about": "These values are gathered from the members' own records, and the series may have further members that aren't given here. A pair of members is compared in the methods that have both. The methods disagree on it if two put it in opposite orders, each by more than any stated margin, and it's otherwise too close to tell if one is within that margin. Signs are counted likewise. A percentage is null where the mean size is within the margin. Agreement between methods doesn't show that they're right.", "quantities": [{"quantity": "the static energy of sublimation, in kJ/mol", "methods_and_checks": ["Plane-wave PAW DFT in VASP 6.6.1, at 520 eV, without spin–orbit coupling. rev-vdW-DF2 relaxed the crystal, with its cell and in its starting symmetry unless a mode at Γ proved clearly unstable, and the free molecule. r²SCAN-D4, r²SCAN+rVV10 and, in all but the dearest crystals, PBE0-D4 are single points on those structures. The compound is taken to stay this crystal and to evaporate whole: melting, other crystal forms, the loss of a ligand and decomposition weren't calculated, so a value doesn't show that it can be sublimed. In a check against measurements, rev-vdW-DF2 met our marks for enthalpies and temperatures, but missed our mark for changes between like compounds. They're mostly halides, carbonyls, cyclopentadienyls and β-diketonates, with no amide or alkoxide. Some vibrations, single points and gases' shapes were redone after its first scores. On 69 measured crystals the enthalpy's mean error was 13% in rev-vdW-DF2, 13% in r²SCAN-D4, 19% in r²SCAN+rVV10 and 11% in PBE0-D4, with biases of +8%, +3%, +17% and +3%. Part of that is the measurements', as two of one compound differ by 13% on average, in the 39 that have several. In rev-vdW-DF2 the change between 92 like pairs was off by 14 kJ/mol (81% of its mean size), with the right sign in 40 of the 53 changes of 10 kJ/mol or more. On 29, the kelvins at which a measured pressure is reached were off by 8%, 12%, 8% and 12%, in that order of methods, and the pressures by a mean 1.0, 1.6, 1.0 and 1.7 powers of ten. For the 16 metal-organics, hypothetical packings included, log10 of the calculated pressure over the measured one averaged +1.2, +1.9, +0.1 and +2.4, and 9 M(acac)3's entropies of sublimation were 12 to 20% too high, which r²SCAN+rVV10's high enthalpies offset. Hypothetical packings were off by 24% in 25 enthalpies and 15% in 6 temperatures, in rev-vdW-DF2. The worst temperature, ZrBr4's, was off by -44%."], "members": [{"member": "Al2(OSiMe3)2H4 in C2/c, COD 1528949", "rev-vdW-DF2": 118.3, "r²SCAN-D4": 119.1, "r²SCAN+rVV10": 126.4, "PBE0-D4": 122.4}, {"member": "Ga2(OSiMe3)2H4 in C2/c, hypothetical, packed as its analogue in COD 1528949", "rev-vdW-DF2": 85.0, "r²SCAN-D4": 82.8, "r²SCAN+rVV10": 87.3, "PBE0-D4": 95.3}], "agreement": {"margin": 2.0, "all methods": {"on_each_member's_sign": {"agree": 2, "disagree": 0}, "on_each_pair's_order": {"agree": 1, "disagree": 0}}, "r²SCAN-D4 against rev-vdW-DF2": {"on_each_member's_sign": {"agree": 2, "disagree": 0}, "on_each_pair's_order": {"agree": 1, "disagree": 0}, "mean_difference": -0.7, "mean_absolute_difference_as_percent_of_the_mean_size": 1.5, "mean_absolute_difference_in_changes_between_members_as_percent_of_their_mean_size": 9.0}, "r²SCAN+rVV10 against rev-vdW-DF2": {"on_each_member's_sign": {"agree": 2, "disagree": 0}, "on_each_pair's_order": {"agree": 1, "disagree": 0}, "mean_difference": 5.2, "mean_absolute_difference_as_percent_of_the_mean_size": 5.1, "mean_absolute_difference_in_changes_between_members_as_percent_of_their_mean_size": 17.4}, "PBE0-D4 against rev-vdW-DF2": {"on_each_member's_sign": {"agree": 2, "disagree": 0}, "on_each_pair's_order": {"agree": 1, "disagree": 0}, "mean_difference": 7.2, "mean_absolute_difference_as_percent_of_the_mean_size": 7.1, "mean_absolute_difference_in_changes_between_members_as_percent_of_their_mean_size": 18.6}}}]}